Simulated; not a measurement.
{"formula": "YAu3Al3", "space_group": "P2_1/m", "property": "electric field gradients and quadrupole couplings", "method": {"name": "r²SCAN", "program": "dft", "known_error": "These runs use's own PAW data, which differ from the ground state's."}, "notes": ["The gradients are for atoms at rest. Vzz is the tensor's principal value of largest size. A coupling is the size of eQVzz/h, for the isotope's tabulated quadrupole moment Q (Stone, IAEA, INDC(NDS)-0833, 2021). A site's number counts its element's sites in the structure's order.", "Spin–orbit coupling is left out, which can move the gradients at and beside Au. In our tests it moved some heavy elements' by next to nothing, and Bi's in Bi₂Se₃ by over half."], "caution": "Some of these results are doubtful; see the notes after them.", "values": {"sites": {"Y": {"Vzz_1e21_V_per_m2": 4.96, "asymmetry": 0.82}, "Au1": {"Vzz_1e21_V_per_m2": -22.9, "asymmetry": 0.74, "Vzz_axis": "at 36° to its shortest bond (to Al)", "isotope": "197Au", "quadrupole_coupling_size_MHz": 303, "highest_NQR_line_MHz": 165}, "Au2": {"Vzz_1e21_V_per_m2": 13.9, "asymmetry": 0.38, "Vzz_axis": "at 80° to its shortest bond (to Al)", "isotope": "197Au", "quadrupole_coupling_size_MHz": 184, "highest_NQR_line_MHz": 94.2}, "Au3": {"Vzz_1e21_V_per_m2": 5.95, "asymmetry": 0.43, "Vzz_axis": "at 51° to its shortest bond (to Al)", "isotope": "197Au", "quadrupole_coupling_size_MHz": 78.7, "highest_NQR_line_MHz": 40.5}, "Al1": {"Vzz_1e21_V_per_m2": 1.59, "asymmetry": 0.96, "isotope": "27Al", "quadrupole_coupling_size_MHz": 5.64, "highest_NQR_line_MHz": 1.5}, "Al2": {"Vzz_1e21_V_per_m2": 2.04, "asymmetry": 0.07, "isotope": "27Al", "quadrupole_coupling_size_MHz": 7.23, "highest_NQR_line_MHz": 2.17}, "Al3": {"Vzz_1e21_V_per_m2": -1.64, "asymmetry": 0.07, "isotope": "27Al", "quadrupole_coupling_size_MHz": 5.81, "highest_NQR_line_MHz": 1.74}}}, "structure": {"cell": {"a": 7.007, "b": 4.402, "c": 8.881, "beta": 107.03}, "sites": [["Y", "2e", 0.1547, 0.25, 0.299], ["Au", "2e", 0.0933, 0.25, 0.6362], ["Au", "2e", 0.6743, 0.25, 0.437], ["Au", "2e", 0.7305, 0.25, 0.9423], ["Al", "2e", 0.1003, 0.25, 0.9255], ["Al", "2e", 0.4893, 0.25, 0.6589], ["Al", "2e", 0.5051, 0.25, 0.1241]], "relaxed_in": "r²SCAN", "starting_structure": "a calculated one from the Alexandria database"}, "ground_state": {"method": "r²SCAN", "program": "dft", "energy_above_hull_meV_per_atom": 45, "magnetic_order": "none"}, "notes_on_the_results": {"notes": ["At Au3, a coarser mesh of k-points changes the gradient by 9%.", "By Löwdin's projections in the DFT code, Au1's d orbitals hold 9.63 electrons, and dxy + dx²−y² − (dxz + dyz)/2 − dz² is +0.05, with z along the axis of Vzz; Au2's d orbitals hold 9.59 electrons, and dxy + dx²−y² − (dxz + dyz)/2 − dz² is −0.05, with z along the axis of Vzz; Au3's d orbitals hold 9.51 electrons, and dxy + dx²−y² − (dxz + dyz)/2 − dz² is −0.03, with z along the axis of Vzz. These counts move charge from anions to cations, so they compare only between sites with like neighbours, and to about 0.03 electron. A positive imbalance makes Vzz more positive, but uneven p orbitals, which aren't counted, often outweigh it.", "The gradient at Au1, Au2 and Au3 is less sure than the known error says. Those of linear gold(I) were 11 to 38% too small, and those of square-planar gold(III) up to 1.9 mm/s off, most of all where the measured one is near zero.", "At Y, Al1, Al2 and Al3, a coarser mesh of k-points may change the gradient by up to a quarter, or by 0.04 × 10²¹ V/m² where it is small.", "Where the asymmetry is near 1, Vzz's sign and axis say little."]}, "run_times": {"this_property": ["r²SCAN single point with electric field gradients (14 atoms, 700 k-points): 3.9 min on 4 vCPUs (Intel Xeon).", "r²SCAN single point with electric field gradients on a coarser k-mesh as a check (14 atoms, 336 k-points): 46 s on 4 vCPUs (Intel Xeon).", "r²SCAN single point (14 atoms, 336 k-points): 15 s on 16 vCPUs (AMD EPYC).", "Together these used 23 vCPU-minutes."]}}